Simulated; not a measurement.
{"material": "amorphous SiO₂/largely crystalline HfO₂ with an oxide layer of 75% Al and 25% Ca", "family": "dipole layers between amorphous silica and largely crystalline hafnia", "design": {"dopant": "Ca", "codopant": "Al", "share": 75}, "added_cations_1e14_per_cm2": {"Al": 5.44, "Ca": 1.81}, "method": "Learned potentials made this structure. NEP89 quenched the two films, and PET-MAD relaxed them, and then, with every mass set to 25 u, melted the middle of the stack at 5000 K, held it at 3200 K for 4.5 ps, cooled it to 1400 K in 9 ps and then to 100 K, and relaxed it. r²SCAN at 500 eV (PAW, Γ point, dipole correction) then relaxed it for up to 12 steps, towards 0.12 eV/Å. Atoms tagged 0 stayed where the potentials put them, and those tagged 2 moved as one body. The undoped stacks' and crystalline oxides' values were calculated beforehand in the DFT code, with the same PAW files. A threshold shift is the vacuum step of a blank, which is the same stack with a layer of HfO₂, less this stack's.", "check_against_measurements": "This method missed its check: for six elements, differences between mean shifts were 0.32 V off, where 0.25 was allowed and predicting no change gives 0.44. That supports a large change's direction, and not its size. The other quantities are unchecked. Measured with Al alone, in other stacks: +40 mV for each 10¹⁴/cm² (Suarez-Segovia et al., IEEE Electron Device Letters), and +0.12 V for 0.56 nm of its oxide (Zheng et al., IEEE Transactions on Electron Devices, 2022). No measured shift was compared for Ca.", "limits": "There is no silicon channel, gate metal or fixed charge, and the layer was put at the interface by hand. The potentials have no explicit long-range electrostatics. PET-MAD's energies favour large dipoles more than r²SCAN's do, so it probably exaggerates differences between layers. The slab's free faces can set its gap. The melt's height is fixed by an assumed volume for each oxide, which the added thickness mostly repeats.", "note": "This is one small glass. Its step scatters from glass to glass by 0.6 to 1.2 V, depending on the layer, so only the mean of many is a prediction. A state's shares are as the DFT code divides it among the atoms, and another division would give other shares.", "zero_of_the_shifts": "The blank only adds HfO₂ to HfO₂, which should shift nothing, yet its vacuum step lies 0.26 ± 0.05 V from that of the stack with no layer, for an unknown cause. So the zero of these shifts is unsure by about that much, and those from the blank were mostly more negative than the measured ones. This layer's mean shift is negative from the blank and positive from the stack with no layer, so the calculation doesn't show which way it moves a threshold.", "threshold_shift_of_all_cells_V": {"mean": -0.211, "standard_error": 0.076, "cells": 126, "mean_from_the_stack_with_no_layer": 0.06}, "r2SCAN": {"vacuum_step_hafnia_less_silica_eV": -0.276, "slab_gap_eV": 4.308, "highest_filled_state_shares": {"O": 0.95, "Si": 0.0, "Hf": 0.04, "Al": 0.0, "Ca": 0.0}, "lowest_empty_state_shares": {"O": 0.67, "Si": 0.18, "Hf": 0.06, "Al": 0.08, "Ca": 0.02}, "threshold_shift_V": -1.076, "largest_force_left_eV_per_angstrom": 0.089, "dopants": {"Al": {"effective_coordination_number": 3.83, "oxygen_bond_angstrom": 1.77, "share_of_its_oxygens_on_Si": 0.37, "share_of_its_oxygens_on_Hf": 0.47}, "Ca": {"effective_coordination_number": 5.66, "oxygen_bond_angstrom": 2.361, "share_of_its_oxygens_on_Si": 0.17, "share_of_its_oxygens_on_Hf": 0.83}}, "Si_O_Si_bridges": 45, "oxygens_on_one_Si": 6, "O_O_bonds": 0}, "structure_from_the_learned_potentials": {"cell_angstrom": [10.5, 10.5, 28.0], "elements": "O O O O Si O O Si O Si O Si O O O O O Si Si O O Si Si Si O Si O O O Si O O O Si Si O O O Si O Si O O Si O Si O O Si O O O O O Si O O O O O O Si O Si Si O O O Si O O Si O O Hf O O O O O Hf O Hf Hf O O O Hf Hf O Hf Hf O O Hf Hf O O O O O O O O O Hf O O Hf Hf O O O O O O O Hf O O O Hf Hf Hf O Hf Hf O O O Hf O O O Hf O O O Hf O Hf O Hf O O O Al Ca Al O Ca O Al O O Al O Al O O Al O O", "tags": "1110101011001110101010100111111101010000011100000000000110011100111100011122121222121121222221111111221212212122121121211121112222122112211121221111111111111111111", "positions_angstrom": [[2.384, 5.988, 11.369], [7.545, 8.146, 9.647], [8.043, 4.048, 11.017], [5.884, 2.443, 5.416], [10.0, 1.769, 10.758], [0.564, 1.267, 5.331], [7.528, 1.788, 12.489], [8.22, 1.629, 8.216], [8.772, 5.987, 9.291], [3.632, 5.676, 10.363], [4.979, 0.571, 7.182], [3.121, 4.092, 7.599], [6.449, 8.45, 12.36], [0.317, 9.397, 9.583], [4.068, 1.461, 12.138], [8.508, 2.124, 5.177], [8.871, 9.051, 11.568], [9.2, 8.319, 5.794], [1.422, 8.413, 8.882], [8.0, 7.351, 5.188], [5.322, 0.449, 9.891], [5.835, 0.018, 8.435], [7.588, 8.125, 11.275], [1.862, 1.843, 8.694], [3.276, 1.653, 5.548], [4.293, 8.038, 8.847], [8.642, 1.728, 9.821], [3.242, 4.93, 8.994], [10.256, 5.594, 11.386], [0.954, 6.621, 11.052], [3.778, 3.809, 13.731], [1.016, 6.95, 9.465], [7.012, 6.582, 7.465], [8.731, 5.474, 10.836], [3.934, 6.487, 6.086], [2.939, 8.848, 9.277], [9.583, 1.3, 7.413], [5.411, 6.386, 5.392], [4.66, 1.943, 6.366], [0.157, 7.94, 5.144], [6.974, 6.236, 5.863], [0.075, 0.35, 11.651], [3.205, 1.92, 9.653], [4.792, 4.684, 12.878], [1.915, 0.639, 7.602], [9.534, 1.0, 5.81], [1.792, 3.168, 7.731], [2.84, 7.321, 5.227], [8.152, 7.243, 8.425], [7.395, 0.229, 8.028], [2.162, 9.77, 5.341], [4.149, 7.168, 7.528], [7.429, 4.682, 5.545], [3.195, 5.057, 6.311], [1.643, 8.293, 5.724], [4.411, 1.553, 15.139], [4.53, 6.997, 10.063], [9.048, 9.944, 5.542], [7.467, 2.858, 7.458], [7.846, 6.545, 11.745], [4.528, 4.772, 11.308], [6.932, 3.066, 11.733], [4.41, 3.12, 7.455], [1.981, 0.748, 5.957], [4.526, 1.672, 10.624], [0.626, 1.914, 9.657], [5.532, 8.947, 8.455], [10.21, 2.654, 12.066], [7.337, 3.072, 5.85], [9.196, 7.953, 7.397], [1.437, 8.235, 7.321], [10.4, 9.294, 11.16], [5.8, 2.728, 10.623], [0.473, 9.493, 15.448], [2.184, 0.551, 22.428], [0.432, 6.949, 22.852], [3.932, 0.721, 18.907], [2.187, 9.798, 20.843], [3.956, 3.394, 19.178], [5.685, 9.805, 20.84], [9.183, 0.552, 22.426], [5.684, 7.278, 21.041], [9.158, 10.101, 18.703], [5.684, 0.555, 22.424], [7.41, 5.948, 18.735], [7.338, 2.553, 15.367], [5.684, 2.028, 21.034], [7.522, 2.249, 17.418], [7.435, 8.392, 21.324], [7.435, 4.509, 22.797], [5.684, 5.804, 22.429], [0.436, 3.137, 21.326], [3.935, 4.508, 22.8], [9.059, 3.567, 17.222], [5.75, 10.048, 18.773], [7.442, 7.369, 17.206], [7.392, 8.639, 19.08], [2.354, 0.785, 16.903], [1.851, 1.453, 13.955], [8.969, 8.875, 16.981], [0.434, 4.507, 22.797], [9.185, 7.273, 21.031], [0.474, 3.506, 19.18], [7.437, 6.952, 22.851], [0.344, 8.624, 19.11], [7.435, 3.141, 21.323], [2.184, 7.27, 21.038], [7.467, 0.727, 18.957], [3.933, 8.39, 21.328], [9.216, 4.848, 18.706], [7.435, 9.759, 22.799], [0.433, 9.757, 22.794], [7.384, 3.441, 19.186], [2.184, 2.02, 21.036], [9.262, 6.351, 17.108], [5.554, 6.211, 17.062], [3.932, 6.95, 22.856], [3.906, 7.367, 17.57], [9.185, 2.023, 21.036], [9.074, 0.866, 16.97], [2.414, 3.478, 17.136], [3.93, 2.18, 17.402], [3.934, 3.141, 21.325], [5.398, 10.32, 15.486], [2.184, 6.301, 17.135], [2.168, 10.169, 18.763], [2.184, 5.801, 22.429], [5.684, 4.556, 20.842], [3.934, 1.7, 22.852], [3.936, 9.758, 22.801], [2.166, 4.742, 18.691], [7.433, 1.702, 22.849], [9.182, 9.801, 20.841], [0.762, 8.078, 11.807], [5.669, 4.819, 18.748], [9.185, 4.55, 20.84], [0.434, 1.698, 22.855], [3.915, 5.951, 18.997], [0.46, 7.411, 17.499], [5.642, 8.835, 17.045], [9.184, 5.803, 22.423], [5.652, 3.476, 17.211], [0.435, 8.386, 21.323], [2.186, 4.549, 20.844], [3.698, 9.37, 15.092], [7.363, 10.3, 14.854], [0.319, 1.434, 13.218], [0.462, 2.245, 17.22], [3.475, 2.052, 13.699], [4.011, 8.644, 19.169], [6.274, 4.574, 15.333], [0.466, 5.988, 18.923], [9.318, 10.149, 15.637], [7.231, 7.044, 15.111], [9.556, 0.961, 14.317], [2.145, 9.906, 15.746], [2.233, 8.772, 17.254], [7.848, 1.419, 14.159], [0.43, 0.629, 18.857], [5.139, 6.082, 13.621], [6.479, 7.183, 13.573], [5.741, 0.889, 17.164], [6.288, 3.978, 12.952]]}, "structure_after_r2SCAN": {"cell_angstrom": [10.5, 10.5, 28.0], "elements": "O O O O Si O O Si O Si O Si O O O O O Si Si O O Si Si Si O Si O O O Si O O O Si Si O O O Si O Si O O Si O Si O O Si O O O O O Si O O O O O O Si O Si Si O O O Si O O Si O O Hf O O O O O Hf O Hf Hf O O O Hf Hf O Hf Hf O O Hf Hf O O O O O O O O O Hf O O Hf Hf O O O O O O O Hf O O O Hf Hf Hf O Hf Hf O O O Hf O O O Hf O O O Hf O Hf O Hf O O O Al Ca Al O Ca O Al O O Al O Al O O Al O O", "tags": "1110101011001110101010100111111101010000011100000000000110011100111100011122121222121121222221111111221212212122121121211121112222122112211121221111111111111111111", "positions_angstrom": [[2.371, 6.015, 11.359], [7.548, 8.187, 9.603], [8.018, 4.108, 11.015], [5.884, 2.443, 5.416], [9.988, 1.807, 10.723], [0.564, 1.267, 5.331], [7.512, 1.774, 12.303], [8.22, 1.629, 8.216], [8.77, 6.012, 9.306], [3.61, 5.685, 10.348], [4.979, 0.571, 7.182], [3.121, 4.092, 7.599], [6.378, 8.521, 12.24], [0.307, 9.421, 9.549], [4.121, 1.525, 12.088], [8.508, 2.124, 5.177], [8.867, 9.085, 11.532], [9.2, 8.319, 5.794], [1.412, 8.42, 8.88], [8.0, 7.351, 5.188], [5.331, 0.45, 9.888], [5.835, 0.018, 8.435], [7.564, 8.196, 11.222], [1.862, 1.843, 8.694], [3.276, 1.653, 5.548], [4.284, 8.039, 8.848], [8.633, 1.77, 9.801], [3.204, 4.952, 8.976], [10.223, 5.669, 11.421], [0.944, 6.663, 11.063], [3.653, 3.868, 13.632], [0.987, 6.967, 9.468], [7.012, 6.582, 7.465], [8.708, 5.529, 10.857], [3.934, 6.487, 6.086], [2.929, 8.845, 9.281], [9.583, 1.3, 7.413], [5.411, 6.386, 5.392], [4.66, 1.943, 6.366], [0.157, 7.94, 5.144], [6.974, 6.236, 5.863], [0.064, 0.39, 11.593], [3.204, 1.915, 9.631], [4.738, 4.691, 12.831], [1.915, 0.639, 7.602], [9.534, 1.0, 5.81], [1.792, 3.168, 7.731], [2.84, 7.321, 5.227], [8.152, 7.243, 8.425], [7.395, 0.229, 8.028], [2.162, 9.77, 5.341], [4.149, 7.168, 7.528], [7.429, 4.682, 5.545], [3.195, 5.057, 6.311], [1.643, 8.293, 5.724], [4.429, 1.615, 14.998], [4.527, 6.993, 10.055], [9.048, 9.944, 5.542], [7.467, 2.858, 7.458], [7.799, 6.612, 11.734], [4.493, 4.738, 11.25], [6.892, 3.086, 11.639], [4.41, 3.12, 7.455], [1.981, 0.748, 5.957], [4.545, 1.702, 10.57], [0.612, 1.938, 9.625], [5.517, 8.953, 8.452], [10.224, 2.716, 12.005], [7.337, 3.072, 5.85], [9.196, 7.953, 7.397], [1.437, 8.235, 7.321], [10.394, 9.332, 11.126], [5.802, 2.773, 10.478], [0.492, 9.513, 15.118], [2.205, 0.554, 22.142], [0.452, 6.952, 22.567], [3.955, 0.721, 18.627], [2.208, 9.8, 20.558], [3.984, 3.408, 18.895], [5.706, 9.808, 20.555], [9.204, 0.555, 22.14], [5.705, 7.281, 20.756], [9.196, 10.108, 18.446], [5.705, 0.557, 22.139], [7.445, 5.943, 18.477], [7.352, 2.535, 15.14], [5.705, 2.031, 20.749], [7.531, 2.232, 17.194], [7.456, 8.394, 21.038], [7.456, 4.512, 22.512], [5.705, 5.807, 22.144], [0.456, 3.14, 21.04], [3.956, 4.511, 22.515], [9.056, 3.576, 16.928], [5.761, 10.056, 18.504], [7.479, 7.377, 16.994], [7.402, 8.632, 18.784], [2.372, 0.771, 16.638], [1.854, 1.483, 13.851], [9.022, 8.867, 16.718], [0.455, 4.51, 22.512], [9.206, 7.276, 20.746], [0.489, 3.509, 18.881], [7.458, 6.954, 22.566], [0.382, 8.624, 18.824], [7.456, 3.144, 21.038], [2.205, 7.273, 20.752], [7.493, 0.717, 18.722], [3.954, 8.392, 21.042], [9.249, 4.84, 18.428], [7.455, 9.762, 22.514], [0.454, 9.76, 22.509], [7.412, 3.44, 18.914], [2.205, 2.023, 20.751], [9.289, 6.347, 16.85], [5.599, 6.231, 16.82], [3.953, 6.953, 22.57], [3.927, 7.355, 17.303], [9.206, 2.026, 20.751], [9.084, 0.854, 16.728], [2.429, 3.469, 16.861], [3.959, 2.187, 17.124], [3.954, 3.143, 21.04], [5.403, 10.325, 15.242], [2.215, 6.283, 16.857], [2.194, 10.157, 18.474], [2.205, 5.803, 22.144], [5.704, 4.559, 20.557], [3.954, 1.703, 22.566], [3.956, 9.761, 22.516], [2.191, 4.735, 18.41], [7.454, 1.704, 22.564], [9.203, 9.804, 20.556], [0.766, 8.133, 11.788], [5.686, 4.826, 18.48], [9.206, 4.553, 20.554], [0.455, 1.701, 22.57], [3.93, 5.957, 18.727], [0.495, 7.392, 17.23], [5.617, 8.849, 16.75], [9.205, 5.806, 22.138], [5.693, 3.492, 16.943], [0.456, 8.389, 21.038], [2.207, 4.552, 20.559], [3.703, 9.457, 14.739], [7.355, 10.273, 14.602], [0.33, 1.479, 13.131], [0.479, 2.24, 16.927], [3.459, 2.111, 13.613], [4.016, 8.646, 18.882], [6.547, 4.63, 15.165], [0.5, 5.991, 18.653], [9.356, 10.136, 15.406], [7.298, 7.041, 14.892], [9.542, 0.991, 14.152], [2.156, 9.917, 15.455], [2.254, 8.761, 16.935], [7.837, 1.389, 13.963], [0.46, 0.632, 18.58], [5.14, 6.103, 13.499], [6.471, 7.206, 13.408], [5.791, 0.89, 16.917], [6.21, 3.925, 12.884]]}, "run_times": ["melt and quench of 2 cells with the learned potential PET-MAD, 64 runs (163 atoms): 1,989 to 5,285 s each on 4 vCPUs (AMD EPYC, Intel Xeon).", "r²SCAN relaxation, 127 runs (163 atoms): 100 to 832 s each on 16 vCPUs (AMD EPYC, Intel Xeon).", "HSE06 single point, 4 runs (163 atoms): 403 to 799 s each on 16 vCPUs (AMD EPYC, Intel Xeon)."]}